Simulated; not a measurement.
{"formula": "K3TeI7", "space_group": "Cm", "property": "Bader charges", "method": {"name": "r²SCAN+rVV10, with Bader's analysis of the density", "program": "our DFT code", "known_error": "In our tests on over 100 crystals, our DFT code's and VASP's mean charges of an element differed by 0.01 e in the median, and by about 0.3 e at most, in perchlorates, where our DFT code's match a calculation with all the electrons."}, "notes": ["Sites are numbered by element in the order of the structure's list, and are given only where an element's atoms differ by 0.05 e or more.", "A Bader charge is not an oxidation state: in a salt it's usually smaller, and in an alloy it also counts how the atoms share the space.", "Our own script averages the atoms' charges, and gives any maximum of the density on a bond between two like atoms of a non-metal or metalloid to those atoms.", "The values leave out spin–orbit coupling.", "The remaining notes are on the crystal's structure and ground state.", "The gap of a halide in r²SCAN+rVV10 is typically 25 to 35% too narrow, by our tests.", "With spin–orbit coupling a gap in r²SCAN+rVV10 is usually too narrow, so it needn't be nearer the real one than the gap without."], "caution": "The crystal's structure or ground state is in some doubt; see the notes after the results.", "values": {"mean_charges_e": {"K": 0.85, "Te": 0.84, "I": -0.48}, "charges_of_unlike_sites_e": {"I1": -0.68, "I2": -0.28, "I3": -0.59, "I4": -0.49, "I5": -0.42}, "mean_basin_volumes_Å3": {"K": 23.8, "Te": 24.6, "I": 52.8}}, "structure": {"cell": {"a": 9.963, "b": 11.518, "c": 8.519, "beta": 102.5}, "sites": [["K", "2a", 0, 0, 0], ["K", "4b", 0.029, 0.2771, 0.452], ["Te", "2a", 0.5468, 0, 0.955], ["I", "2a", 0.1275, 0, 0.4086], ["I", "2a", 0.3691, 0, 0.1807], ["I", "2a", 0.723, 0, 0.6719], ["I", "4b", 0.2236, 0.3203, 0.154], ["I", "4b", 0.383, 0.1909, 0.7841]], "relaxed_in": "r²SCAN+rVV10", "starting_structure": "a calculated one from the Alexandria database"}, "ground_state": {"method": "r²SCAN+rVV10", "program": "our DFT code", "energy_above_hull_meV_per_atom": 72, "magnetic_order": "none"}, "notes_on_the_results": {"notes": ["The basins leave out 2% of the cell, where the density is under 0.001 electrons per bohr³.", "The remaining notes are on the crystal's structure and ground state.", "The crystal's relaxation moved far from the starting structure."]}, "run_times": {"this_property": ["Our DFT code, r²SCAN+rVV10 single point with Bader charges (11 atoms, 100 k-points): 75 s on 16 vCPUs (Intel Xeon)."]}}